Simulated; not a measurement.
{"formula": "BaAgScSe3", "space_group": "P2_1/m", "property": "point defect", "of": {"defect": "Mn on Sc's site"}, "method": {"name": "HSE06 supercell at one k-point, with the atoms held where r²SCAN+rVV10 left them after a search in PBEsol, and corrected for its size", "program": "VASP 6.6.1, with our DFT code for the band gap and the permittivities, and pydefect 0.10.1 for the correction", "known_error": "Twelve levels of V to Ni in five semiconductors, none an oxide or halide, lay 0.2 eV too near the valence band on average and up to 0.75."}, "notes": ["Charges from +4 to −2 were calculated, in a supercell of 48 atoms whose images lie 10.5 Å apart. There, at one mean-value k-point, away from Γ, VASP relaxed 40 defect structures with PBEsol, and then, with r²SCAN+rVV10, the best at each charge that the defect held. A relaxation stops, often at its first step in the second functional, once it is predicted to gain under 4 meV more in the first or 8 meV in the second, and that gain is counted. One that runs out of steps may have up to 50 meV left. The size correction (after Kumagai and Oba) uses a static permittivity of 13.0 to 18.9 by axis.", "VASP then ran HSE06 on five of the defect's structures and on the perfect cell, with the atoms held. Those are the states that were stable in r²SCAN or might become so, with any other spin that lay lowest in PBEsol but that neither of the two could hold, and the hybrid hasn't tested any other charge. The valence-band top is the perfect cell's highest level, moved by r²SCAN's step from its k-point to the true top, and the gap of 1.4 eV is HSE06's by our DFT code.", "Where Mn has a partly filled d or f shell, its levels are less sure, since its structures and spins come from semilocal functionals, and a hybrid too can misplace such a shell.", "Only the nearest neighbours are listed, so longer bonds may be left out.", "The remaining notes are on the crystal's structure and ground state.", "r²SCAN+rVV10 puts Cu's and Ag's filled d levels too high, so such a compound's gap is typically 0.6 to 1.1 eV too narrow, and can close."], "caution": "Some of these results are doubtful; see the notes after them.", "structure": {"cell": {"a": 8.223, "b": 4.133, "c": 9.457, "beta": 107.6}, "sites": [["Ag", "2e", 0.0871, 0.25, 0.0933], ["Ba", "2e", 0.2249, 0.25, 0.7607], ["Sc", "2e", 0.6813, 0.25, 0.6533], ["Se", "2e", 0.1038, 0.25, 0.3732], ["Se", "2e", 0.544, 0.25, 0.3568], ["Se", "2e", 0.7278, 0.25, 0.9533]], "relaxed_in": "r²SCAN+rVV10", "starting_structure": "a calculated one from the Alexandria database"}, "values": {"host_band_gap_eV": 1.41, "stable_charges": [0, -1], "transition_levels": [{"charges": "0/-1", "above_valence_band_eV": 0.02, "below_conduction_band_eV": 1.39}]}, "ground_state": {"method": "r²SCAN+rVV10", "program": "our DFT code", "energy_above_hull_meV_per_atom": 0, "magnetic_order": "none"}, "notes_on_the_results": {"notes": ["As the Fermi level rises through the gap, the defect's charge goes from 0 to −1. (0/−1) lies 0.02 eV above the valence-band top and 1.39 eV below the conduction-band bottom. No positive state was found to be stable in the gap (though the crossing (+1/0) lies only 0.32 eV inside the valence band).", "Counting from the valence-band top, the study from r²SCAN+rVV10's energies, in the same gap, has (0/−1) at 0.29 eV.", "At a charge of 0, with four unpaired electrons and 92% of the atoms' spin on one Mn, it has 6 Se at 2.53 to 2.87 Å, where Sc had 6 Se at 2.69 to 2.78 Å. At a charge of −1, with five unpaired electrons and 97% of the atoms' spin on one Mn, it has 6 Se at 2.62 to 2.89 Å, where Sc had 6 Se at 2.69 to 2.78 Å.", "In HSE06 some of the charge is in a band at a charge of +4 and −2, so those are left out.", "Another form of this crystal is 4 meV per atom lower, so this one may be unstable to a distortion that this supercell can't hold."]}, "run_times": {"this_property": ["Our DFT code, r²SCAN single point, 2 runs (12 atoms): 12 s (36 k-points) and 22 s (120 k-points) on 4 vCPUs (AMD EPYC).", "Our DFT code, r²SCAN single point with band energies (12 atoms, 80 k-points, bands at 141 k-points): 20 s on 16 vCPUs (AMD EPYC).", "Our DFT code, r²SCAN single point with band energies (12 atoms, 80 k-points, bands at 21 k-points): 25 s on 4 vCPUs (AMD EPYC).", "Our DFT code, HSE06 single point with band energies (12 atoms, 48 k-points, bands at 1 k-point): 3.1 min on 16 vCPUs (AMD EPYC).", "Our DFT code, r²SCAN single point with band energies (12 atoms, 70 k-points, bands at 4 k-points): 17 s on 4 vCPUs (AMD EPYC).", "Our DFT code, r²SCAN DFPT Γ-point phonons, permittivity and Born charges with their ground state (12 atoms, 80 k-points, further k-points of its own for the field's response): 2.4 min on 16 vCPUs (AMD EPYC).", "pydefect, finite-size charge corrections, 46 runs: 2 to 4 s each on 4 vCPUs (AMD EPYC), summing to 1.7 min.", "Its runs, timed or not, include those on the perfect crystal, and the semilocal search for the defect's structures."]}}